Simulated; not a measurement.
{"formula": "CsKNa2S2", "space_group": "P4mm", "property": "spin–orbit splittings at the band edges", "method": {"name": "r²SCAN with spin–orbit coupling", "program": "dft", "known_error": "In our tests on 11 semiconductors with no atom heavier than tellurium, r²SCAN's split-off energies were typically 5% under the measured ones (in Carrier and Wei, arXiv:cond-mat/0403409), while its gaps are usually too narrow, and its spin splittings have had only one test against measurement (Sakano et al., arXiv:1205.3005)."}, "notes": ["The bands, and so the gap, were made self-consistent with spin–orbit coupling, with no atom moved.", "The remaining notes are on the crystal's structure and ground state.", "The gap in r²SCAN+rVV10 is typically 20 to 30% too narrow, by our tests."], "structure": {"cell": {"a": 4.67, "c": 7.635}, "sites": [["Cs", "1a", 0, 0, 0], ["K", "1b", 0.5, 0.5, 0.298], ["Na", "2c", 0.5, 0, 0.6434], ["S", "1a", 0, 0, 0.4407], ["S", "1b", 0.5, 0.5, 0.8452]], "relaxed_in": "r²SCAN+rVV10", "starting_structure": "a calculated one from the Open Quantum Materials Database"}, "values": {"r²SCAN_gap_without_the_coupling_eV": 2.97, "r²SCAN_gap_with_the_coupling_eV": 2.93, "valence_top_at": "Z", "conduction_bottom_at": "Γ", "valence_spin_splitting_meV": 0, "valence_spin_splitting_coefficient_α_eV_Å": "under 0.05", "conduction_spin_splitting_meV": 0, "conduction_spin_splitting_coefficient_α_eV_Å": "under 0.05"}, "ground_state": {"method": "r²SCAN+rVV10", "program": "dft", "energy_above_hull_meV_per_atom": 25, "magnetic_order": "none"}, "notes_on_the_results": {"notes": ["Without the coupling, neither edge is a threefold level that lies clear of the other bands, so no split-off energy is given.", "Spins at the valence edge: the band's two branches lie within 1 meV of each other. Near Z they have no splitting that is linear in k, or one with a coefficient under 0.05 eV Å.", "Spins at the conduction edge: the band's two branches lie within 1 meV of each other. Near Γ they have no splitting that is linear in k, or one with a coefficient under 0.05 eV Å. The fit gives about 0.031, which is too small to be resolved here."]}, "run_times": {"this_property": ["r²SCAN single point, 2 runs (6 atoms): 8 s (75 k-points) and 12 s (216 k-points) on 4 vCPUs (Intel Xeon).", "r²SCAN single point with band energies, 3 runs (6 atoms, 75 k-points): from 7 s (bands at 5 k-points) to 14 s (bands at 57 k-points) on 4 vCPUs (Intel Xeon), summing to 31 s.", "r²SCAN+SOC single point with band energies (6 atoms, 75 k-points, with a search for the band edges over many further k-points): 18 s on 16 vCPUs (Intel Xeon).", "Together these used 8.2 vCPU-minutes."]}}